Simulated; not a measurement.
{"step": "Al(Me-amd)(CH3)* → Al(CH3)* + Me-amd*", "abbreviations": {"Me-amd": "N,N'-dimethylacetamidinate, C4H9N2"}, "face": "RuAl(110)", "about": "Part of a network of reactions for the thermal atomic layer deposition of RuAl on itself. The slab was cut from the crystal at rev-vdW-DF2's lattice (a = 2.993 Å), and is 6.3 Å thick, with its lowest 50% of atoms held and Al and Ru outermost. In rev-vdW-DF2 its surface energy is 42% above that of the lowest face that was tried, (100), at chemical potentials midway between those of the film's equilibria with its two neighbouring solids. In rev-vdW-DF2's tests of this slab with Cl, CO and an adatom, a finer k-mesh than the energies' moved an energy of adsorption by up to 0.007 eV (0.4%), a wider cell (where the site was the same) by 0.01 eV (0.6%), and more held layers by 0.05 eV (2.7%), where the percentages are of those energies' mean size. The clean slab has no moment in rev-vdW-DF2, but r²SCAN+rVV10 has a magnetic state that is 1 meV an atom lower, which isn't used.", "method": "Plane-wave PAW DFT in our DFT code. rev-vdW-DF2 made the structures and vibrations, from starts that learned potentials proposed, and r²SCAN+rVV10, optB88-vdW and RPBE are single points on those structures. optB88-vdW is close kin to rev-vdW-DF2, so their agreement shows little, and RPBE has no dispersion, so it binds large fragments too weakly. A star marks what is adsorbed. Each fragment is alone in its cell on a clean face, where a film that grows is crowded and rough. Energies are electronic, with no zero-point energy unless they say so. The slab is Al32Ru32, with its lowest 32 atoms held, in a cell of 1.01 nm² by 25 Å, with a dipole correction. Its k-mesh is 2×2 shifted for structures and 3×3 for energies, which are extrapolated from a Gaussian smearing of 0.2 eV. Each energy had a search for lower electronic states. rev-vdW-DF2's also tested for a magnet, and the other methods have spin only where it found one. Wavenumbers are with the slab held still, so by the reduced mass the stretch of a bond to one of its atoms is too low, by up to about half where that atom is much the lighter. Reactants and products are each at their lowest found, and apart, from runs that aren't among those timed here. Atoms count as bonded within 1.22 times the sum of their covalent radii plus 0.1 Å, and hollows of different stacking aren't told apart.", "search": "The learned potential PET-MAD began 32 scans, and refined the lowest, which it also tried at 24 other places. Another learned potential climbed from 32 copies of the lowest tops. DFT tried 4 of the lowest paths, and a lower one may exist. Moves between sites and conformers are taken to be faster than the step. One calculator jumped between all these structures, which is the likely cause of any warning on its trajectory's energy.", "known_errors": ["Against 15 barriers of small molecules on Ru, Rh, Ir and NiAl, derived from measurements (three are those of functionals that match molecular beams, one of them RPBE), the mean absolute error was 0.41 eV (46% of the mean size) in rev-vdW-DF2, 0.50 (55%) in r²SCAN+rVV10, 0.35 (39%) in optB88-vdW and 0.16 (18%) in RPBE. On average rev-vdW-DF2 put the 7 from the gas 0.56 eV (77%) too low, the 5 splittings on the surface 0.29 eV (31%) too low and the 3 recombinations 0.28 eV (22%) too high. In rev-vdW-DF2, 29 differences between them of over 0.2 eV (0.87 on average) were 58% off, and 86% had the right sign. So rev-vdW-DF2 missed our pass mark (0.2 eV and 25%, with differences under 50% off and 85% right in sign). RPBE met it. Trends between faces are barely tested. No measured case had a halogen, a precursor or a large ligand, or was on Mo or a silicide.", "In all 26 whole reactions that were checked against tabulated enthalpies (of metal halides, carbonyls and RuO₄), all four methods put the way from the gaseous precursor to the film too far uphill, by a mean 1.6 to 1.9 eV a molecule (47% to 57% of the mean size). Their spread doesn't show this error, and how it's shared among the steps is unknown.", "A random 162 steps were searched again on PET-MAD alone, about three times as hard and from another seed. In rev-vdW-DF2 its top was over 0.1 eV lower (about 14% of a typical barrier) in 24, and that much higher in 11. Only 10 of the lower ones were converged saddles that lead to the products, and those were at most 0.5 eV lower.", "As a test of the program alone, VASP made r²SCAN+rVV10 single points on the same structures for 1099 steps of smaller fragments without spin. Its barriers differed from our DFT code's by a mean 0.004 eV (0.6% of their mean size), and by at most 0.03."], "outcome": "The top is a saddle that was converged on DFT's forces, with a negative curvature along its mode. DFT relaxations from its two sides gave the structures before and after it. Those could stop at 0.05 eV/Å, so either may be a shelf and no true minimum.", "top_above_the_reactants_eV": {"r²SCAN+rVV10": 0.23, "optB88-vdW": 0.35, "RPBE": 0.7}, "reaction_energy_eV": {"rev-vdW-DF2": -0.1, "r²SCAN+rVV10": -0.08, "optB88-vdW": 0.01, "RPBE": -0.15, "range": "0.16 eV, of values near zero (0.11 eV without RPBE)", "signs": "too near zero to tell"}, "rates": {"about": "By transition-state theory, at kT/h over the highest in free energy of the top and the two sides, with no tunnelling, diffusion or count of equivalent paths. Where two fragments meet, a constant is per site, and is to be multiplied by both coverages. The adsorbate's atoms vibrate harmonically on a rigid slab, with imaginary modes and those under 50 cm⁻¹ raised to that, which understates the entropy of what is loosely bound.", "°C": [200, 300, 400], "forward": {"rev-vdW-DF2_zero_point_change_to_the_top_eV": -0.02, "rev-vdW-DF2_prefactor_over_the_top_at_300_°C_per_s": "3.1e+10", "log10_rate_constant_per_s": {"rev-vdW-DF2": [8.0, 8.4, 8.7], "r²SCAN+rVV10": [8.2, 8.6, 8.9], "optB88-vdW": [6.9, 7.5, 7.9], "RPBE": [3.2, 4.5, 5.3], "range": [5.0, 4.1, 3.6], "range_without_RPBE": [1.3, 1.1, 1.0]}}, "backward": {"rev-vdW-DF2_zero_point_change_to_the_top_eV": -0.03, "rev-vdW-DF2_prefactor_over_the_top_at_300_°C_per_s": "6.1e+10", "log10_rate_constant_per_s": {"rev-vdW-DF2": [7.4, 7.9, 8.3], "r²SCAN+rVV10": [7.8, 8.3, 8.7], "optB88-vdW": [7.4, 8.0, 8.4], "RPBE": [2.1, 3.6, 4.6], "range": [5.7, 4.7, 4.1], "range_without_RPBE": [0.4, 0.4, 0.4]}}}, "in_rev-vdW-DF2": {"apart": {"Al(Me-amd)(CH3)*": "Al to 2 Al and 2 Ru; N to 1 Ru", "Al(CH3)*": "Al to 2 Al and 2 Ru", "Me-amd*": "N to 1 Ru (×2)"}, "along_the_path": {"before": {"eV_against_the_top_on_the_structures_mesh": -0.23, "parting_Al1–N16_Å": 2.03, "bonded": "Al to 2 Al and 1 Ru; N to 1 Al and 1 Ru; C to 1 Ru; N to 1 Ru"}, "top": {"eV_against_the_top_on_the_structures_mesh": 0.0, "parting_Al1–N16_Å": 2.51, "bonded": "Al to 1 Al and 2 Ru; N to 1 Al and 1 Ru (×2); C to 1 Ru"}, "after": {"eV_against_the_top_on_the_structures_mesh": -0.27, "parting_Al1–N16_Å": 3.42, "bonded": "Al to 2 Al and 2 Ru; N to 1 Al and 1 Ru (×2); C to 1 Ru"}}, "at_the_top": {"bonds_to_the_slab_Å": {"Al1–Ru(s)": [2.38, 2.88], "Al1–Al(s)": [2.65], "N10–Al(s)": [1.94], "N10–Ru(s)": [2.21], "C11–Ru(s)": [2.12], "N16–Ru(s)": [2.22], "N16–Al(s)": [2.39]}, "own_bonds_Å": {"Al1–C2": 1.97, "C6–N10": 1.48, "N10–C11": 1.44, "C11–C12": 1.52, "C11–N16": 1.42, "N16–C17": 1.48}, "bader_charge_e": -0.21, "bader_charges_e": {"Al1": 1.7, "C2": -0.71, "C6": 0.3, "N10": -1.26, "C11": 0.57, "C12": 0.02, "N16": -1.18, "C17": 0.28}, "work_function_eV": {"clean": 4.91, "with_it": 4.0}, "d_band_centre_of_the_bonded_atoms_when_clean_eV": -0.83, "largest_move_of_a_slab_atom_Å": 0.2, "wavenumbers_cm-1": "91i 77 101 102 118 125 142 156 161 214 231 245 256 271 278 285 324 374 380 505 536 603 611 628 643 729 887 990 1003 1026 1073 1075 1088 1120 1159 1182 1221 1346 1382 1384 1393 1397 1410 1413 1424 1426 1435 1451 2883 2890 2910 2925 2946 2948 2975 2992 2998 3003 3010 3045", "structure_Å": "Al1 0.00 0.00 1.99; C2 0.01 -0.28 3.94; H3 -0.85 -0.89 4.26; H4 0.92 -0.82 4.23; H5 -0.01 0.67 4.50; C6 0.56 3.91 2.76; H7 0.29 4.84 3.27; H8 1.59 4.01 2.39; H9 0.55 3.07 3.49; N10 -0.33 3.61 1.62; C11 -1.63 3.12 2.00; C12 -2.32 3.89 3.11; H13 -1.94 3.57 4.10; H14 -2.11 4.96 2.99; H15 -3.40 3.76 3.10; N16 -1.83 1.71 1.90; C17 -2.89 1.15 2.77; H18 -2.53 1.10 3.81; H19 -3.12 0.13 2.43; H20 -3.83 1.73 2.75; Al(s) -1.57 0.42 -0.09; Ru(s) -0.74 -2.01 0.07; Ru(s) 1.12 0.33 -0.08; Al(s) 0.32 2.69 0.04; Ru(s) -0.68 5.19 0.11; Ru(s) -2.55 2.82 0.11"}}, "run_times": ["a search for a fragment's poses with the learned potential PET-MAD (84 atoms): 526 s on 16 vCPUs (Intel Xeon).", "a search for a step's saddles with the learned potential PET-MAD (84 atoms): 702 s on 16 vCPUs (Intel Xeon).", "rev-vdW-DF2 search for a saddle and its ends in our DFT code, with the learned potential PET-MAD choosing the steps, 2 runs (84 atoms): 314 to 975 s each on 16 vCPUs (AMD EPYC, Intel Xeon).", "rev-vdW-DF2 relaxation of a slab in our DFT code (64 atoms): 22 s on 16 vCPUs (AMD EPYC).", "rev-vdW-DF2 single point on a slab in our DFT code, with a search for lower electronic states, 3 runs (64 to 84 atoms): 15 to 615 s each on 16 vCPUs (AMD EPYC, Intel Xeon).", "r²SCAN+rVV10 single point on a slab in our DFT code, with a search for lower electronic states, 2 runs (64 to 84 atoms): 202 to 214 s each on 16 vCPUs (AMD EPYC, Intel Xeon).", "optB88-vdW single point on a slab in our DFT code, with a search for lower electronic states, 2 runs (64 to 84 atoms): 29 to 66 s each on 16 vCPUs (AMD EPYC).", "RPBE single point on a slab in our DFT code, with a search for lower electronic states, 2 runs (64 to 84 atoms): 24 s each on 16 vCPUs (AMD EPYC).", "searches for saddles and their ends with a learned potential, and not DFT (84 atoms): 27 s on one shared H100.", "rev-vdW-DF2 force constants of an adsorbate by finite differences in our DFT code, 4 runs (84 atoms): 286 to 549 s each on 16 vCPUs (AMD EPYC, Intel Xeon)."]}